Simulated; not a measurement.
{"formula": "NaBa3RuO6", "space_group": "R-3c", "property": "phonon spectrum", "method": {"name": "harmonic phonons by finite displacements in r²SCAN", "program": "The DFT code for the forces and phonopy 4.13 for the interpolation, with our own scripts for the force constants and sums", "known_error": "In our tests of r²SCAN on magnetic insulators, mostly with a U, the highest optical frequency at Γ, without any longitudinal shift, was typically 1% from the measured one and at worst 35% (17 crystals), and the entropy, which lacks the spins' part, up to 22% too low (4)."}, "notes": ["The force constants are from frozen waves at 4 distinct wavevectors, on a superlattice that is at least 14 Å across.", "The LO–TO splitting is from Born charges and ε∞ found by perturbation theory with PBEsol+U, on the crystal as relaxed in PBEsol+U, with a U of 3.5 eV on Ru, so the longitudinal modes and the highest frequency are less sure than the rest.", "The sums over the modes are given whether or not the crystal survives to each temperature, and leave out anharmonicity, thermal expansion and the spins' part.", "An instability between the calculated wavevectors could be missed, as could a weak one to a uniform strain.", "The Debye temperature is that of a Debye spectrum with the same mean frequency, and can lie far from the usual one, which rests on the sound waves.", "The dispersion's lines are in the reciprocal axes of the conventional cell, and run from Γ up to the wave that doubles the primitive cell. A point with * is interpolated, which is least sure for the lowest branches, and can make a real mode imaginary. At ζ = 0 the longitudinal modes have their shift for that direction.", "Wavevectors q are in the reciprocal axes of the conventional cell.", "The remaining notes are on the crystal's structure and ground state.", "r²SCAN can choose the wrong magnetic order, or give one to a crystal that really has none."], "caution": "The crystal's structure or ground state is in some doubt; see the notes after the results.", "structure": {"cell": {"a": 10.145, "c": 11.867}, "sites": [["Na", "6a", 0, 0, 0.25], ["Ba", "18e", 0.3565, 0, 0.25], ["Ru", "6b", 0, 0, 0], ["O", "36f", 0.0173, 0.1664, 0.4017]], "relaxed_in": "r²SCAN", "starting_structure": "a measured one from the Crystallography Open Database"}, "values": {"has_imaginary_modes": false, "highest_frequency_cm-1": 624, "optical_frequencies_at_gamma_cm-1": [82, 82, 86, 87, 90, 94, 94, 108, 108, 112, 115, 115, 128, 128, 131, 143, 160, 160, 166, 171, 171, 176, 183, 183, 192, 192, 198, 218, 218, 233, 233, 258, 261, 272, 284, 306, 306, 317, 317, 350, 350, 358, 358, 373, 380, 380, 380, 382, 382, 407, 426, 426, 426, 440, 465, 465, 488, 492, 492, 497, 497, 613, 622], "frequencies_at_zone_boundary_cm-1": {"q = (1/2, 0, 1/2)": [61, 61, 64, 64, 84, 84, 90, 90, 99, 99, 102, 102, 110, 110, 119, 119, 127, 127, 145, 145, 165, 165, 181, 181, 183, 183, 188, 188, 189, 189, 223, 223, 227, 227, 272, 272, 276, 276, 311, 311, 314, 314, 351, 351, 360, 360, 375, 375, 384, 384, 389, 389, 411, 411, 440, 440, 451, 451, 481, 481, 487, 487, 563, 563, 619, 619], "q = (0, 1/2, 1)": [62, 66, 73, 79, 82, 83, 86, 89, 91, 92, 97, 106, 110, 110, 114, 127, 127, 142, 153, 162, 165, 165, 172, 173, 174, 180, 187, 188, 191, 191, 202, 214, 230, 247, 260, 270, 272, 284, 299, 311, 316, 326, 348, 348, 362, 363, 371, 372, 381, 389, 389, 391, 408, 415, 431, 443, 444, 457, 464, 476, 502, 505, 547, 582, 618, 624], "q = (0, 0, 3/2)": [76, 76, 79, 79, 79, 79, 98, 98, 98, 98, 106, 106, 106, 106, 116, 116, 133, 133, 161, 161, 166, 166, 166, 166, 177, 177, 185, 185, 185, 185, 223, 223, 223, 223, 271, 271, 284, 284, 314, 314, 314, 314, 350, 350, 350, 350, 377, 377, 381, 381, 381, 381, 412, 412, 443, 443, 443, 443, 503, 503, 532, 532, 532, 532, 622, 622]}, "dispersion_cm-1": {"(ζ, 0, 0)": {"ζ = 0": [0, 0, 0, 82, 82, 86, 87, 90, 94, 94, 108, 108, 112, 115, 116, 128, 128, 131, 143, 160, 166, 170, 171, 176, 183, 183, 190, 192, 198, 218, 218, 218, 233, 233, 257, 261, 272, 284, 306, 306, 317, 317, 350, 358, 358, 361, 373, 380, 380, 380, 382, 401, 407, 426, 426, 440, 460, 465, 465, 488, 492, 497, 497, 589, 613, 622], "ζ = 3/4*": [63, 64, 71, 75, 81, 81, 88, 90, 97, 100, 102, 106, 110, 112, 120, 121, 125, 130, 141, 163, 165, 165, 170, 177, 181, 182, 183, 185, 191, 192, 205, 210, 233, 242, 261, 272, 273, 285, 302, 308, 319, 324, 348, 350, 355, 356, 378, 378, 382, 384, 387, 391, 409, 413, 433, 435, 447, 453, 468, 482, 507, 520, 543, 572, 618, 622], "ζ = 3/2": [62, 66, 73, 79, 82, 83, 86, 89, 91, 92, 97, 106, 110, 110, 114, 127, 127, 142, 153, 162, 165, 165, 172, 173, 174, 180, 187, 188, 191, 191, 202, 214, 230, 247, 260, 270, 272, 284, 299, 311, 316, 326, 348, 348, 362, 363, 371, 372, 381, 389, 389, 391, 408, 415, 431, 443, 444, 457, 464, 476, 502, 505, 547, 582, 618, 624]}, "(ζ, ζ, 0)": {"ζ = 0": [0, 0, 0, 82, 82, 86, 87, 90, 94, 94, 108, 108, 112, 115, 116, 128, 128, 131, 143, 160, 166, 170, 171, 176, 183, 183, 190, 192, 198, 218, 218, 218, 233, 233, 257, 261, 272, 284, 306, 306, 317, 317, 350, 358, 358, 361, 373, 380, 380, 380, 382, 401, 407, 426, 426, 440, 460, 465, 465, 488, 492, 497, 497, 589, 613, 622], "ζ = 1/3*": [52, 59, 72, 77, 81, 84, 89, 93, 95, 96, 99, 106, 110, 112, 114, 117, 129, 131, 140, 165, 166, 167, 171, 177, 181, 185, 186, 186, 191, 198, 206, 215, 230, 243, 261, 272, 275, 278, 301, 310, 316, 324, 349, 350, 364, 366, 368, 369, 384, 385, 389, 392, 412, 415, 433, 443, 444, 459, 466, 470, 499, 507, 537, 585, 616, 624], "ζ = 1/2": [62, 66, 73, 79, 82, 83, 86, 89, 91, 92, 97, 106, 110, 110, 114, 127, 127, 142, 153, 162, 165, 165, 172, 173, 174, 180, 187, 188, 191, 191, 202, 214, 230, 247, 260, 270, 272, 284, 299, 311, 316, 326, 348, 348, 362, 363, 371, 372, 381, 389, 389, 391, 408, 415, 431, 443, 444, 457, 464, 476, 502, 505, 547, 582, 618, 624]}, "(0, 0, ζ)": {"ζ = 0": [0, 0, 0, 82, 82, 86, 87, 90, 94, 94, 108, 108, 112, 115, 115, 128, 128, 143, 148, 160, 160, 166, 171, 171, 176, 183, 183, 192, 192, 198, 218, 218, 233, 233, 258, 261, 284, 299, 306, 306, 317, 317, 350, 350, 358, 358, 373, 380, 380, 382, 382, 396, 407, 426, 426, 426, 465, 465, 488, 492, 492, 497, 497, 572, 613, 622], "ζ = 3/4*": [50, 50, 75, 76, 76, 86, 89, 90, 90, 97, 97, 112, 114, 114, 114, 125, 126, 126, 159, 165, 165, 166, 166, 167, 174, 184, 184, 188, 192, 192, 211, 211, 236, 236, 268, 270, 272, 288, 306, 306, 319, 319, 349, 349, 355, 355, 381, 381, 383, 383, 389, 392, 407, 409, 431, 431, 450, 450, 471, 487, 487, 543, 543, 559, 619, 619], "ζ = 3/2": [76, 76, 79, 79, 79, 79, 98, 98, 98, 98, 106, 106, 106, 106, 116, 116, 133, 133, 161, 161, 166, 166, 166, 166, 177, 177, 185, 185, 185, 185, 223, 223, 223, 223, 271, 271, 284, 284, 314, 314, 314, 314, 350, 350, 350, 350, 377, 377, 381, 381, 381, 381, 412, 412, 443, 443, 443, 443, 503, 503, 532, 532, 532, 532, 622, 622]}}, "density_of_states": {"bin_width_cm-1": 40, "percent_of_modes": [0, 6, 17, 6, 16, 6, 5, 6, 5, 11, 5, 6, 4, 2, 1, 3]}, "mean_frequency_cm-1": 268, "mean_frequency_by_element_cm-1": {"Na": 212, "Ba": 108, "Ru": 253, "O": 360}, "debye_temperature_of_the_mean_frequency_K": 514, "widest_gap_cm-1": 24, "branch_groups": [{"branches": 34, "range_cm-1": [0, 247], "kinetic_energy_percent": {"Ba": 53, "O": 25, "Na": 12, "Ru": 11}}, {"branches": 8, "range_cm-1": [257, 326], "kinetic_energy_percent": {"O": 76, "Na": 22}}, {"branches": 22, "range_cm-1": [347, 589], "kinetic_energy_percent": {"O": 89, "Ru": 10}}, {"branches": 2, "range_cm-1": [613, 624], "kinetic_energy_percent": {"O": 100}}], "zero_point_energy_meV_per_atom": 49.9, "vibrational_free_energy_meV_per_atom": {"50 K": 50, "100 K": 47, "200 K": 34, "298 K": 12, "600 K": -95, "1000 K": -294}, "vibrational_entropy_J_per_K_mol_atoms": {"50 K": 2.2, "100 K": 7.5, "200 K": 17.5, "298 K": 25.4, "600 K": 41.3, "1000 K": 53.7}, "isochoric_heat_capacity_J_per_K_mol_atoms": {"50 K": 4.7, "100 K": 10.8, "200 K": 18.1, "298 K": 21.2, "600 K": 23.9, "1000 K": 24.5}, "isochoric_specific_heat_at_298_K_J_per_g_K": 0.368, "mean_on_site_force_constant_N_per_m": {"Na": 65, "Ba": 109, "Ru": 506, "O": 138}, "rms_displacement_along_one_axis_at_298_K_Å": {"Na": 0.101, "Ba": 0.082, "Ru": 0.063, "O": 0.089}, "rms_displacement_along_one_axis_at_0_K_Å": {"Na": 0.061, "Ba": 0.036, "Ru": 0.031, "O": 0.059}, "rms_displacement_by_axis_at_298_K_Å": {"Na": {"c": 0.086, "perpendicular to c": 0.108}, "Ba": {"c": 0.084, "perpendicular to c": 0.082}, "Ru": {"c": 0.063, "perpendicular to c": 0.062}, "O": {"c": 0.086, "perpendicular to c": 0.09}}}, "ground_state": {"method": "r²SCAN", "program": "dft", "energy_above_hull_meV_per_atom": 0, "magnetic_order": "antiferromagnetic"}, "notes_on_the_results": {"notes": ["The optical frequencies at Γ are without the shift of the longitudinal modes, which takes none above the highest.", "The zone's boundary is listed only where a wave doubles the cell. The softest mode there has 81% of its kinetic energy on Ba. Ba moves furthest.", "The forces are those of its calculated antiferromagnetic order at 0 K.", "The remaining notes are on the crystal's structure and ground state.", "Without a U, the gap in r²SCAN of a compound with moments on an open d shell can be several times too narrow.", "The ground state leaves out spin–orbit coupling, which is strong on Ru, and can change or remove the moments, and with them the order and any gap."]}, "run_times": {"this_property": ["r²SCAN single point, 57 runs (spin-polarised): from 23 s (22 atoms, 128 k-points) to 2.2 min (44 atoms, 64 k-points) on 16 vCPUs (AMD EPYC), summing to 85 min.", "PBEsol+U single point (22 atoms, 32 k-points, spin-polarised): 14 s on 4 vCPUs (AMD EPYC).", "PBEsol+U single point (22 atoms, 112 k-points, spin-polarised): 12 s on 16 vCPUs (AMD EPYC).", "PBEsol+U relaxation (22 atoms, 32 k-points, spin-polarised, 5 steps): 10 s on 16 vCPUs (AMD EPYC).", "PBEsol+U single point with band energies, 3 runs (22 atoms, 112 k-points, spin-polarised): from 13 s (bands at 15 k-points) to 25 s (bands at 53 k-points) on 16 vCPUs (AMD EPYC), summing to 57 s.", "PBEsol+U DFPT permittivity and Born charges with their ground state (22 atoms, 54 k-points, further k-points of its own for the field's response, spin-polarised): 50 s on 16 vCPUs (AMD EPYC).", "phonopy, phonon spectrum and thermal properties from given force constants (22 atoms): 7 s on 4 vCPUs (Intel Xeon).", "phonopy, phonon density of states from given force constants (22 atoms): 3 s on 4 vCPUs (Intel Xeon).", "phonopy, phonon dispersion from given force constants (22 atoms): 3 s on 4 vCPUs (Intel Xeon).", "Together these used 23 vCPU-hours."]}}